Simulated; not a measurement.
{"formula": "FeCuSb", "space_group": "P4/nmm", "property": "magnetic ground state among collinear orders", "method": {"name": "r²SCAN", "program": "dft", "known_error": "On metals of V to Ni other than oxides and halides in our tests, it told rightly whether a magnet has a net moment or is an antiferromagnet in 82 of 96, made strong magnets' net moments 14% too large on average, and gave moments to 13 of 22 that have no magnetic order."}, "notes": ["The moments are spins alone, and a site's is that within a sphere whose radius is about 0.4 of its atom's shortest bond.", "The values with spin–orbit coupling rest on a further run, with no atom moved and the spins started along c. All the others leave it out.", "Moments that are too large can reverse the polarisation's sign, as they do in iron.", "r²SCAN puts the magnetic metals Cr, Fe and Co too low in energy beside many of their compounds, so one that has been made can seem unstable, most of all where that element is among its competing phases.", "In our tests r²SCAN made most magnetic metals' net moments too large, a few by over half. A weak moment can be several times too large, and even a large one may not be real.", "In square sheets of Fe in tetrahedra, r²SCAN gives moments that are too large, and often a gap. Real crystals with such sheets are mostly metals, with smaller moments or, as in FeSe and LiFeAs, no magnetic order."], "caution": "Some of these results are doubtful; see the notes after them.", "values": {"magnetic_order": "ferromagnetic", "kind_of_order_is_decided_in_this_method": true, "net_moment_μB_per_formula_unit": 2.61, "magnetisation_T": 0.63, "site_moments_μB": {"Fe": 2.82, "Sb": -0.06}, "spin_polarisation_at_fermi_level_percent": -22, "with_spin_orbit": {"sizes_of_spin_moments_μB": {"Fe": 2.81}, "net_spin_moment_μB_per_formula_unit": 2.6}, "without_it_on_the_same_k_points": {"sizes_of_spin_moments_μB": {"Fe": 2.81}, "net_spin_moment_μB_per_formula_unit": 2.6}, "list_of_orders": [{"order": "parallel spins", "energy_meV_per_magnetic_atom": 0}, {"order": "spins opposed in none of the Fe–Fe pairs at 2.74 Å, none at 3.87 Å and half at 6.38 Å", "energy_meV_per_magnetic_atom": 8.0}, {"order": "spins opposed in none of the Fe–Fe pairs at 2.74 Å, none at 3.87 Å and all at 6.38 Å", "energy_meV_per_magnetic_atom": 20}, {"order": "spins opposed in 1/4 of the Fe–Fe pairs at 2.74 Å, half at 3.87 Å and none at 6.38 Å", "energy_meV_per_magnetic_atom": 127}, {"order": "spins opposed in all of the Fe–Fe pairs at 2.74 Å, none at 3.87 Å and none at 6.38 Å", "energy_meV_per_magnetic_atom": 311}]}, "measured": ["Measured: ordered moment 1.5 μB (for Fe, neutron powder diffraction).", "Measured: saturation moment per atom 0.5667 μB (polycrystal, 2 K, SQUID magnetometry)."], "structure": {"origin_choice": 2, "cell": {"a": 3.872, "c": 6.382}, "sites": [["Fe", "2a", 0.75, 0.25, 0], ["Cu", "2c", 0.25, 0.25, 0.2774], ["Sb", "2c", 0.25, 0.25, 0.6965]], "relaxed_in": "r²SCAN", "starting_structure": "a calculated one from the Materials Cloud three-dimensional crystals database, as copied in the data set Massive Atomic Diversity"}, "ground_state": {"method": "r²SCAN", "program": "dft", "energy_above_hull_meV_per_atom": 45}, "notes_on_the_results": {"notes": ["By their coarse meshes of k-points, the list's energies can be several meV off.", "The polarisation is averaged over about 0.1 eV, and is negative since it favours the minority spin.", "This is the lowest state found from 11 collinear starts. The list's distances and energies, per Fe, are from rougher runs with fewer k-points, on the structure relaxed from parallel spins. With the full k-points, and relaxed only where that promised a gain, the best other state of short period lies 17.3 meV per Fe higher. An order that turns over less often, as with two layers up and two down, lies closer to parallel spins, at +7.9 meV per Fe with the full k-points, but isn't counted as the best other state. The list leaves out further states, from +165 up."]}}